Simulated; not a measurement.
{"material": "amorphous Ga₉Se₉₁", "nominal_atomic_percent": {"Ga": 9.0, "Se": 91.0}, "how_its_cells_were_made": "A learned potential (a NEP) cooled 6 melts of about 100 atoms (starting temperature 1200 K) at 0.7 K/ps, under 0.3 GPa, and another, PET-MAD, annealed them. VASP, in r²SCAN+rVV10 without spin, then relaxed each glass's atoms and volume at 0 K. The melts were cooled under a load, which was chosen to bring six trial glasses near their measured densities. So fast a quench leaves more disorder than a real glass has, and the composition may really crystallise or unmix.", "cells": 5, "density": {"method": "The volume that VASP's r²SCAN+rVV10 gave after the learned potential's quench.", "known_error": "It was about 4% under the measured density in 32 chalcogenide glasses and films.", "g_per_cm3": 4.3}, "thermal_conductivity": {"method": "Calculated by the harmonic theory of Allen and Feldman, in r²SCAN+rVV10 without spin, by our plane-wave PAW DFT code. That relaxed each cell's atoms again at its volume, to 0.003 eV/Å, and found its force constants by perturbation theory, at 420 eV and Γ. They were interpolated to 4×4×4 wavevectors. The long-ranged forces of the Born charges are left out in every cell, where the filled and empty levels at that k-point, which may be a defect's, lie within 0.5 eV, and the levels there are smeared by 0.05 eV. A mode's diffusivity sums its couplings to the others by the heat flux, and we gave that sum's delta function a Gaussian's standard deviation of 0.34 to 0.37 meV, which is four spacings of the lower half of the modes. The modes have Bose–Einstein statistics, and the structure is frozen at every temperature. Anharmonicity, the long free paths of sound waves, any electrons' heat and a film's interfaces are left out.", "known_error": "It usually reads low, and it failed its check on changes. For about 35 chalcogenide glasses and films at room temperature, it gave a median of about 0.75 of the measured value, and 0.6 to 1.15 for eight in ten. Most bulk selenides read about 0.7, as did Ge₂Sb₂Te₅, the best-measured film, while one laboratory's films and two Te-rich glasses mostly read high. It followed the changes among bulk Ge–Ga–Se glasses, but among like tellurides it did worse than assuming none. Other temperatures are unchecked, and many such glasses soften or crystallise below 600 K.", "numerical_tests": "In tests on about ten chalcogenide cells, another k-point moved the value at 300 K by up to 4%, and the recommended 500 eV by about 1% at most. Leaving out the Born charges' forces lowered it by 2 to 6%. VASP's force constants, with our own sum, gave 7% more in one cell. Twice the atoms moved GeSe₂'s by −1 ± 3%.", "cautions": ["Some of these results are doubtful; see the notes after them."], "at_300_k_w_per_m_k": 0.139, "its_standard_error_over_the_cells": 0.003, "by_cell_at_300_k_w_per_m_k": {"1": 0.13, "2": 0.135, "3": 0.148, "4": 0.136, "5": 0.146}, "thermal_diffusivity_at_300_k_mm2_per_s": 0.106, "by_temperature_w_per_m_k": {"100 K": 0.128, "150 K": 0.134, "200 K": 0.137, "250 K": 0.138, "300 K": 0.139, "400 K": 0.14, "500 K": 0.14, "600 K": 0.14}, "notes_on_the_results": {"cautions": ["In cell 2, some interpolated modes away from Γ are imaginary, and are left out."]}}, "minimum_thermal_conductivity": {"method": "Cahill and Pohl's formula, for comparison, with the speeds of sound from Voigt's averages of VASP's r²SCAN+rVV10 elastic constants. For those a learned potential proposed how the ions follow a strain.", "known_error": "It reads high. For about 35 chalcogenides, the value at 300 K was a median 1.3 times the measured one, and 1.1 to 2.1 for eight in ten. Such cells' Young's moduli average about 14% under the measured ones, so the speeds are probably a little low.", "longitudinal_and_transverse_speeds_km_per_s": [2.08, 1.1], "at_300_k_w_per_m_k": 0.24, "at_high_temperature_w_per_m_k": 0.25}, "thermodynamics": {"method": "Our harmonic sums over the same r²SCAN+rVV10 modes of our DFT code, at constant volume.", "known_error": "They weren't checked against measurements. They leave out anharmonicity, expansion, the glass transition and the configurational entropy.", "heat_capacity_j_per_g_k": {"100 K": 0.23, "150 K": 0.269, "200 K": 0.288, "250 K": 0.299, "300 K": 0.304, "400 K": 0.311, "500 K": 0.314, "600 K": 0.315}, "vibrational_entropy_at_300_k_j_per_k_and_mole_of_atoms": 43.8, "zero_point_energy_mev_per_atom": 24.7}, "vibrations": {"method": "Our sums over the same harmonic r²SCAN+rVV10 modes and Allen–Feldman diffusivities of our DFT code, with the cells pooled. A participation ratio is 1 where all atoms share a mode's energy equally.", "known_error": "They weren't checked against measurements. In four cells of various glasses, VASP's wavenumbers agreed within about 5 cm⁻¹ (root mean square). So small a cell describes the lowest band poorly, and overstates a localised mode's participation ratio.", "columns": ["per cent of the modes", "their mean diffusivity in mm²/s", "per cent of the conductivity at 300 K", "their mean participation ratio at Γ"], "by_wavenumber_per_cm": {"0 to 20": [3.7, 0.375, 13.6, 0.4], "20 to 40": [11.4, 0.243, 27.3, 0.46], "40 to 60": [12.4, 0.182, 22.1, 0.48], "60 to 80": [10.6, 0.13, 13.4, 0.45], "80 to 100": [9.4, 0.104, 9.5, 0.41], "100 to 120": [8.8, 0.075, 6.4, 0.36], "120 to 140": [5.7, 0.037, 2.0, 0.23], "140 to 160": [1.2, 0.004, 0.0, 0.07], "160 to 180": [1.8, 0.007, 0.1, 0.07], "180 to 200": [2.8, 0.011, 0.3, 0.08], "200 to 220": [5.4, 0.017, 0.8, 0.13], "220 to 240": [6.9, 0.022, 1.4, 0.16], "240 to 260": [9.2, 0.023, 1.8, 0.17], "260 to 280": [8.4, 0.014, 1.0, 0.13], "280 to 300": [2.4, 0.008, 0.2, 0.08], "300 to 320": [0.1, 0.0, 0.0, 0.02]}}, "notes_on_the_results": {"remarks": ["One melt gave no relaxation. The relaxation stalled."]}, "run_times": ["r²SCAN+rVV10 relaxation, perturbation theory and Allen–Feldman sums in our DFT code, 5 runs (97 to 104 atoms): 3,349 to 5,243 s each on 16 vCPUs (AMD EPYC, Intel Xeon)."]}